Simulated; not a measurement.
{"material": "amorphous As₂₇Te₆₅S₈", "family": "selector and phase-change alloys", "design": {"base": "Te", "second": "As", "second_percent": 27, "third": "S", "third_percent": 8, "fourth": null, "fourth_percent": 0}, "nominal_atomic_percent": {"As": 27.0, "S": 8.0, "Te": 65.0}, "method": "One cell of this glass, which learned potentials quenched from the melt and DFT then relaxed. One cell's values scatter about the glass's. The melts were cooled under a load, which was chosen to bring six trial glasses near their measured densities. So fast a quench leaves more disorder than a real glass has, and the composition may really crystallise or unmix. VASP then calculated the cells in r²SCAN+rVV10 at one k-point, without spin. A cell counts as relaxed if no force is over 0.15 eV/Å. A learned potential proposes how the ions follow a strain or a field, and directions in which it slides are pinned. That can leave one cell's modulus a fifth too high. The moduli are Voigt's averages, an upper bound. Neighbours are counted within 0.4 Å of the sum of their covalent radii but not across four-membered rings, and their means are over the atoms. The mean bond length averages each kind of bond's median. The formation energy is from the elements' crystals and molecules, whose runs had their own cutoff and k-meshes, with no correction. The electrons' responses are plain r²SCAN's. The spectrum is of independent electrons on a finer mesh, with the empty bands raised by HSE06's shift. Tauc's line is fitted where α is 100,000 to 400,000 per cm. The index is at 1550 nm, from that spectrum alone. The index leaves out the defects' absorption, below the Tauc gap or under 0.25 eV in r²SCAN. A nearly gapless cell's index can be a fifth from the others'.", "check_against_measurements": {"summary": "Against measurements on chalcogenide films and glasses, this method's mean error, and its root-mean-square error in a change, were: density 3% low and 4% (32 cases, and 1 with no value); Young's modulus 14% low and 20% (32 cases); index 7% high and 11% (18 cases); dielectric constant κ 4% high and 24% (8 cases, and 2 with no value); Tauc gap 22% low and 29% (27 cases). Over amorphous materials of all sorts, they were 1% high and 2% for 50 bond lengths, and 1% high and 13% for 53 coordination numbers. Between like materials the Tauc gap did no better than predicting no change. There were too few cases to judge dielectric constant κ. No formation energy or thermal conductivity was compared.", "properties": {"density": {"bar": "met", "least_change_taken_as_resolved": "10%"}, "Young's modulus": {"bar": "missed, with an error in a change of 20%, against a bar of 13% and 44% for predicting no change", "least_change_taken_as_resolved": "22%"}, "refractive index": {"bar": "missed, with an error in a change of 11%, against a bar of 3.5% and 22% for predicting no change", "least_change_taken_as_resolved": "13%"}, "mean bond length": {"bar": "missed, with an error in a change of 2.7% among films, against a bar of 2% and 22% for predicting no change", "least_change_taken_as_resolved": "4%"}, "mean coordination number": {"bar": "missed, with an error in a change of 13% (15% among films), against a bar of 10% and 69% for predicting no change", "least_change_taken_as_resolved": "17%"}}, "failed": {"Tauc gap, between like materials": "an error in a change of 29%, against a bar of 9% and 24% for predicting no change"}}, "atoms_in_the_cell": {"As": 28, "S": 8, "Te": 67}, "density_g_per_cm3": 5.392, "youngs_modulus_gpa": 21.752, "mean_coordination": 2.35, "mean_bond_length_angstrom": 2.676, "formation_energy_ev_per_atom": 0.094, "bulk_modulus_gpa": 17.126, "shear_modulus_gpa": 8.442, "failures": [], "structure_from_the_learned_potential": {"cubic_cell_side_angstrom": 14.757, "positions_angstrom": {"As": [[3.342, 5.181, 4.669], [5.741, 5.093, 11.542], [8.15, 7.468, 9.993], [0.232, 2.237, 14.307], [10.556, 12.398, 8.311], [6.904, 0.688, 10.512], [12.488, 3.611, 11.295], [10.461, 11.946, 14.352], [6.658, 2.323, 2.001], [9.98, 5.28, 7.171], [13.831, 2.198, 1.77], [8.648, 13.717, 10.93], [6.891, 13.735, 2.256], [12.538, 13.341, 7.127], [5.5, 2.118, 4.182], [8.976, 13.975, 14.378], [14.1, 10.824, 3.875], [13.593, 13.134, 13.767], [2.214, 14.298, 8.242], [2.549, 9.955, 1.025], [9.081, 9.198, 4.8], [3.426, 2.101, 11.244], [4.61, 12.783, 2.474], [4.273, 14.569, 11.782], [6.673, 7.346, 11.921], [4.181, 8.115, 1.611], [4.811, 8.627, 10.867], [12.511, 10.214, 12.22]], "S": [[1.476, 10.515, 3.934], [13.911, 10.867, 13.914], [11.271, 12.095, 12.163], [10.062, 14.405, 9.271], [11.98, 13.478, 0.514], [5.369, 8.363, 8.708], [9.682, 0.25, 12.468], [7.057, 13.128, 13.594]], "Te": [[4.531, 9.232, 4.881], [14.431, 3.108, 9.563], [4.015, 6.211, 8.254], [12.718, 1.674, 13.069], [2.656, 5.791, 10.741], [8.646, 11.822, 2.411], [12.63, 7.719, 5.029], [8.679, 7.638, 6.944], [7.109, 5.811, 0.255], [11.329, 12.983, 4.176], [14.614, 5.592, 6.452], [7.104, 3.646, 5.741], [11.457, 9.403, 7.141], [7.937, 7.684, 2.987], [0.879, 13.693, 0.593], [13.716, 8.304, 0.98], [7.202, 10.47, 6.154], [2.15, 12.686, 6.138], [6.433, 4.337, 9.109], [3.701, 2.98, 13.712], [10.222, 1.025, 3.403], [6.349, 14.412, 8.2], [8.909, 12.72, 6.247], [8.944, 3.543, 2.556], [6.419, 9.685, 1.52], [3.669, 10.648, 7.359], [0.767, 4.751, 13.724], [10.918, 8.275, 1.778], [11.959, 6.039, 8.804], [13.242, 2.956, 5.36], [0.995, 8.007, 7.554], [8.575, 2.717, 10.068], [0.316, 7.326, 10.154], [9.13, 9.819, 10.645], [2.282, 4.104, 6.909], [12.381, 4.377, 1.583], [5.154, 4.441, 1.704], [3.716, 0.435, 1.863], [13.776, 11.002, 6.675], [3.952, 7.068, 13.968], [14.011, 13.452, 3.529], [14.386, 6.289, 2.74], [11.605, 2.274, 7.445], [2.24, 7.649, 4.474], [14.132, 10.744, 10.155], [9.882, 7.776, 14.019], [13.079, 5.699, 12.802], [10.045, 5.792, 10.85], [1.913, 8.884, 13.439], [10.497, 2.61, 0.212], [0.379, 0.958, 6.904], [13.688, 13.404, 9.615], [5.644, 11.149, 10.857], [0.994, 1.105, 11.072], [5.659, 6.105, 5.482], [4.154, 1.247, 7.695], [2.072, 0.776, 4.287], [6.315, 14.43, 4.76], [8.187, 9.953, 13.316], [2.073, 13.286, 12.682], [4.455, 11.588, 0.099], [1.185, 3.127, 3.041], [10.827, 5.571, 4.732], [5.597, 0.672, 13.862], [9.376, 1.184, 6.046], [7.797, 4.037, 12.876], [2.987, 11.452, 10.165]]}}, "structure_relaxed_by_dft": {"cubic_cell_side_angstrom": 14.975, "positions_angstrom": {"As": [[3.436, 5.163, 4.698], [5.701, 5.218, 11.676], [8.217, 7.596, 10.137], [0.265, 2.161, 14.539], [10.501, 12.42, 8.536], [6.976, 0.759, 10.688], [12.781, 3.687, 11.396], [10.729, 12.219, 14.513], [6.764, 2.501, 2.126], [10.216, 5.371, 7.412], [13.998, 2.171, 1.765], [8.677, 13.964, 11.144], [7.151, 14.098, 2.329], [12.529, 13.388, 7.386], [5.719, 2.285, 4.379], [9.166, 14.217, 14.575], [14.109, 11.011, 3.973], [13.958, 13.201, 13.924], [2.242, 14.034, 8.46], [2.813, 10.268, 1.094], [9.188, 9.24, 4.854], [3.442, 2.026, 11.441], [4.935, 12.959, 2.497], [4.45, 14.777, 12.04], [6.613, 7.526, 12.036], [4.444, 8.388, 1.621], [4.929, 8.975, 10.851], [12.617, 10.393, 12.385]], "S": [[1.235, 10.698, 3.895], [13.928, 10.922, 14.193], [11.395, 12.288, 12.293], [10.026, 14.501, 9.385], [12.249, 13.799, 0.291], [5.381, 8.455, 8.705], [9.802, 0.272, 12.636], [7.212, 13.36, 13.912]], "Te": [[4.472, 9.336, 4.877], [14.769, 3.005, 9.768], [4.077, 6.304, 8.398], [12.954, 1.725, 13.202], [2.682, 6.262, 10.967], [8.985, 12.154, 2.64], [12.802, 7.798, 5.099], [8.867, 7.706, 7.086], [7.151, 5.895, 0.24], [11.192, 13.234, 4.243], [14.927, 5.621, 6.693], [7.366, 3.705, 5.914], [11.602, 9.52, 7.206], [7.954, 7.761, 3.098], [0.999, 13.772, 0.543], [13.925, 8.33, 1.077], [7.269, 10.497, 6.199], [2.162, 12.75, 6.099], [6.423, 4.356, 9.265], [3.744, 2.997, 13.891], [10.218, 1.332, 3.348], [6.41, 14.735, 8.34], [8.781, 12.791, 6.551], [9.078, 3.779, 2.432], [6.726, 9.872, 1.536], [3.586, 10.62, 7.245], [0.854, 4.673, 13.938], [11.199, 8.4, 1.858], [12.102, 6.184, 9.077], [13.46, 2.713, 5.525], [1.096, 8.084, 7.507], [8.616, 2.78, 10.228], [0.435, 7.8, 10.192], [9.048, 9.986, 10.862], [2.282, 4.108, 6.924], [12.609, 4.388, 1.562], [5.179, 4.55, 1.713], [3.862, 0.327, 1.909], [13.9, 11.166, 6.826], [4.144, 7.336, 14.185], [13.845, 13.623, 3.518], [14.543, 6.288, 2.888], [11.578, 2.217, 7.482], [2.298, 7.589, 4.324], [14.355, 11.121, 10.446], [10.029, 7.868, 14.355], [13.471, 5.712, 12.932], [10.111, 5.954, 11.05], [2.043, 9.17, 13.793], [10.8, 2.645, 0.064], [0.181, 0.944, 6.827], [13.704, 13.69, 9.74], [6.321, 11.243, 10.475], [1.045, 0.928, 11.273], [5.685, 6.133, 5.694], [3.973, 1.025, 8.11], [2.1, 0.753, 4.307], [6.545, 14.763, 4.835], [8.309, 9.992, 13.718], [2.259, 13.367, 12.888], [4.748, 11.817, 0.089], [1.124, 3.073, 3.111], [11.205, 5.51, 4.999], [5.648, 0.795, 14.159], [9.321, 1.237, 6.007], [7.778, 4.196, 12.988], [3.298, 12.184, 10.046]]}}, "run_times": ["melt and quench on a learned NEP in LAMMPS, and an anneal on PET-MAD-S 1.6, 6 runs (97 to 103 atoms): 1,180 to 1,270 s each on 4 vCPUs (AMD EPYC).", "r²SCAN+rVV10 relaxation in VASP, 6 runs (97 to 103 atoms): 954 to 5,790 s each on 16 vCPUs (AMD EPYC, Intel Xeon).", "r²SCAN response to a field in VASP, with no result, 3 runs: 118 to 137 s each on 16 vCPUs (AMD EPYC).", "r²SCAN+rVV10 elastic constants in VASP, 6 runs (97 to 103 atoms): 1,083 to 2,524 s each on 16 vCPUs (AMD EPYC, Intel Xeon).", "HSE06 levels in VASP, 4 runs (97 to 103 atoms): 234 to 355 s each on 16 vCPUs (AMD EPYC, Intel Xeon).", "r²SCAN optical spectrum in VASP, 4 runs (97 to 103 atoms): 612 to 881 s each on 16 vCPUs (AMD EPYC, Intel Xeon).", "r²SCAN response to a field in VASP (103 atoms): 3,242 s on 16 vCPUs (AMD EPYC).", "r²SCAN+rVV10 force constants in VASP (103 atoms): 845 s on 16 vCPUs (AMD EPYC)."]}